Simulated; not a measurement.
{"formula": "Mn2CuZn6", "space_group": "P6/mmm", "property": "relaxed structure and formation energy", "method": {"name": "r²SCAN", "program": "dft", "known_error": "On magnetic metals in our tests, it missed measured formation enthalpies by 0.08 eV per atom and volumes by 2% on average. Its competing phases and elements may have used any of our builds. Put on one zero, their energies agreed within 0.13 meV per atom in nine of ten, but about one magnetic run in fifty ended in another state."}, "notes": ["A learned potential took the relaxation's first steps, and DFT finished it. No distortion of lower symmetry was looked for, except any that an order of spins or orbitals brings, so the crystal may be unstable against one.", "The hull is built from a list of measured and predicted phases of these elements, in the same method. Most of those were relaxed by a learned potential and then loosely by DFT, which in a few left the potential's cell as it was.", "In our tests the cohesive energies of 22 transition metals missed by 0.4 eV per atom on average, and a compound carries its elements' errors in proportion.", "The states at the Fermi level are averaged over about 0.1 eV.", "The formation energy is relative to antiferromagnetic δ-Mn (lower in r²SCAN than its usual form), fcc Cu and hcp Zn.", "Our list of phases has no other structure of this formula, so none was compared.", "r²SCAN can give a metal moments that are too large, or that the real one lacks, and can choose the wrong order."], "caution": "Some of these results are doubtful; see the notes after them.", "structure": {"cell": {"a": 7.309, "c": 2.699}, "sites": [["Mn", "2c", "1/3", "2/3", 0], ["Cu", "1a", 0, 0, 0], ["Zn", "6k", 0.3313, 0, 0.5]], "relaxed_in": "r²SCAN", "before_relaxation": {"source": "a calculated one from the Alexandria database", "space_group": "P6/mmm", "cell": {"a": 7.4, "c": 2.66}, "sites": [["Mn", "2c", "1/3", "2/3", 0], ["Cu", "1a", 0, 0, 0], ["Zn", "6k", 0.3328, 0, 0.5]]}}, "values": {"formation_energy_eV_per_atom": -0.07, "energy_above_hull_meV_per_atom": 41, "cohesive_energy_eV_per_atom": 2.2, "band_gap_eV": 0.0, "states_at_fermi_level_per_eV_per_atom": 0.32, "unenhanced_sommerfeld_coefficient_mJ_per_K2_per_mol_of_atoms": 0.75, "density_g_per_cm3": 7.52, "volume_Å3_per_atom": 13.87, "magnetic_order": "antiferromagnetic", "kind_of_order_is_decided_in_this_method": true, "net_moment_μB_per_formula_unit": 0.0, "dimensions_of_bonding": 3, "is_polar": false, "nearest_neighbours_Å": {"Zn–Zn": 2.42, "Cu–Cu": 2.7, "Mn–Mn": 2.7}, "neighbours": {"Mn": "2 Mn at 2.70 Å and 12 Zn at 2.79 Å", "Cu": "2 Cu at 2.70 Å and 12 Zn at 2.77 Å", "Zn": "5 Zn (2 at 2.42, 1 at 2.47 and 2 at 2.70 Å), 2 Cu at 2.77 Å and 4 Mn at 2.79 Å"}, "lowest_mixture_of_other_formulas": [{"formula": "MnZn2", "space_group": "P6_3/mmc", "share_of_atoms": 0.533, "formation_energy_eV_per_atom": -0.105, "structure_is_by_analogy": true}, {"formula": "Cu5Zn8", "space_group": "I-43m", "share_of_atoms": 0.289, "formation_energy_eV_per_atom": -0.126, "structure_is_from": "the Materials Project"}, {"formula": "MnZn3", "space_group": "Pm-3m", "share_of_atoms": 0.178, "formation_energy_eV_per_atom": -0.101, "structure_is_from": "the Materials Project"}], "energy_above_that_mixture_meV_per_atom": 41}, "notes_on_the_results": {"notes": ["In its magnetic order, a distortion strains the crystal by up to 0.2%, which is averaged out in the structure that is given."]}, "run_times": {"relaxation_and_ground_state": ["The learned potential PET-OMat, first guess at the structure, which DFT may not use (9 atoms): 10 s on 4 vCPUs (AMD EPYC).", "r²SCAN single point, 11 runs (spin-polarised): from 9 s (9 atoms, 325 k-points, light settings) to 27 s (18 atoms, 175 k-points, light settings) on 4 vCPUs (AMD EPYC), summing to 2.9 min.", "r²SCAN single point, 7 runs (spin-polarised): from 14 s (18 atoms, 234 k-points, light settings) to 26 s (36 atoms, 100 k-points, light settings) on 16 vCPUs (AMD EPYC), summing to 2.4 min.", "r²SCAN relaxation, 4 runs (spin-polarised): from 10 s (9 atoms, 350 k-points, 6 steps) to 30 s (18 atoms, 432 k-points, 5 steps) on 16 vCPUs (AMD EPYC), summing to 79 s.", "r²SCAN single point with band energies (18 atoms, 432 k-points, bands at 187 k-points, spin-polarised): 55 s on 16 vCPUs (AMD EPYC).", "Together these used 86 vCPU-minutes."]}}